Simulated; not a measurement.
{"formula": "Sc5Zr5Ge6", "space_group": "Amm2", "property": "electric field gradients and quadrupole couplings", "method": {"name": "r²SCAN", "program": "dft", "known_error": "In our tests on 74 crystals, 83 quadrupole couplings of various elements lay typically 10% from the measured ones, and within 25% four times in five, though small ones can be far off."}, "notes": ["The gradients are for atoms at rest. Vzz is the tensor's principal value of largest size. A coupling is the size of eQVzz/h, for the isotope's tabulated quadrupole moment Q (Stone, IAEA, INDC(NDS)-0833, 2021). A site's number counts its element's sites in the structure's order."], "values": {"sites": {"Sc1": {"Vzz_1e21_V_per_m2": -2.75, "asymmetry": 0.15, "Vzz_axis": "along b (towards a neighbouring Ge)", "isotope": "45Sc", "quadrupole_coupling_size_MHz": 14.6, "highest_NQR_line_MHz": 3.13}, "Sc2": {"Vzz_1e21_V_per_m2": 1.94, "asymmetry": 0.31, "Vzz_axis": "along a (towards a neighbouring Sc)", "isotope": "45Sc", "quadrupole_coupling_size_MHz": 10.3, "highest_NQR_line_MHz": 2.19}, "Zr1": {"Vzz_1e21_V_per_m2": -7.56, "asymmetry": 0.25, "isotope": "91Zr", "quadrupole_coupling_size_MHz": 32.2, "highest_NQR_line_MHz": 9.53}, "Zr2": {"Vzz_1e21_V_per_m2": -7.86, "asymmetry": 0.07, "isotope": "91Zr", "quadrupole_coupling_size_MHz": 33.5, "highest_NQR_line_MHz": 10.0}, "Zr3": {"Vzz_1e21_V_per_m2": -8.18, "asymmetry": 0.35, "isotope": "91Zr", "quadrupole_coupling_size_MHz": 34.8, "highest_NQR_line_MHz": 10.2}, "Ge1": {"Vzz_1e21_V_per_m2": 8.6, "asymmetry": 0.06, "isotope": "73Ge", "quadrupole_coupling_size_MHz": 40.8, "highest_NQR_line_MHz": 6.79}, "Ge2": {"Vzz_1e21_V_per_m2": 8.19, "asymmetry": 0.1, "isotope": "73Ge", "quadrupole_coupling_size_MHz": 38.8, "highest_NQR_line_MHz": 6.47}, "Ge3": {"Vzz_1e21_V_per_m2": 7.15, "asymmetry": 0.17, "isotope": "73Ge", "quadrupole_coupling_size_MHz": 33.9, "highest_NQR_line_MHz": 5.63}, "Ge4": {"Vzz_1e21_V_per_m2": 8.14, "asymmetry": 0.07, "isotope": "73Ge", "quadrupole_coupling_size_MHz": 38.6, "highest_NQR_line_MHz": 6.43}}}, "structure": {"cell": {"a": 5.701, "b": 13.811, "c": 8.012}, "sites": [["Sc", "2a", 0, 0, 0], ["Sc", "8f", 0.2509, 0.1671, 0.2514], ["Zr", "2b", 0.5, 0, 0.5027], ["Zr", "4d", 0, 0.1238, 0.6255], ["Zr", "4e", 0.5, 0.1236, 0.8737], ["Ge", "2a", 0, 0, 0.359], ["Ge", "2b", 0.5, 0, 0.1401], ["Ge", "4d", 0, 0.194, 0.9463], ["Ge", "4e", 0.5, 0.195, 0.5557]], "relaxed_in": "r²SCAN", "starting_structure": "a calculated one from the Alexandria database"}, "ground_state": {"method": "r²SCAN", "program": "dft", "energy_above_hull_meV_per_atom": 14, "magnetic_order": "none"}, "notes_on_the_results": {"notes": ["At Zr1, Zr2, Zr3, Ge1, Ge2, Ge3 and Ge4, a coarser mesh of k-points may change the gradient by up to a quarter, or by 0.04 × 10²¹ V/m² where it is small."]}, "run_times": {"this_property": ["r²SCAN single point with electric field gradients, 2 runs (16 atoms): 25 s (300 k-points) and 32 s (576 k-points) on 16 vCPUs (AMD EPYC)."]}}